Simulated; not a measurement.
{"formula": "Si(CN2)2", "space_group": "Pn-3m", "property": "point defect", "of": {"defect": "N vacancy"}, "method": {"name": "r²SCAN supercell at one k-point, searched from several starting structures in PBEsol, corrected for its size, and set against HSE06's band edges, with the energies of the states that are stable or nearly so from a larger supercell of 126 atoms", "program": "VASP 6.6.1, with our DFT code for the band edges and the permittivity, and pydefect 0.10.1 for the correction", "known_error": "Seven anion vacancies' levels were 0.6 eV from measured ones on average; formation energies were 0.5 eV off for Schottky and Frenkel pairs, nearly all in halides, and a like calculation of neutral oxygen vacancies was 0.8 eV off; those tests had no larger supercell."}, "notes": ["Charges from +3 to −1 were calculated, in a supercell of 56 atoms whose images lie 11.5 Å apart. There, at one mean-value k-point, away from Γ, VASP relaxed nine defect structures with PBEsol, and then, with r²SCAN, the best at each charge that the defect held. A relaxation stops, often at its first step in the second functional, once it is predicted to gain under 4 meV more in the first or 8 meV in the second, and that gain is counted. One that runs out of steps may have up to 50 meV left. The size correction (after Kumagai and Oba) uses a static permittivity of 4.5.", "The remaining notes are on the crystal's structure and ground state.", "The gap in r²SCAN is typically 20 to 30% too narrow, by our tests."], "caution": "Some of these results are doubtful; see the notes after them.", "structure": {"origin_choice": 2, "cell": {"a": 6.641}, "sites": [["Si", "2a", 0.25, 0.25, 0.25], ["C", "4b", 0, 0, 0], ["N", "8e", 0.1043, 0.1043, 0.1043]], "relaxed_in": "r²SCAN", "starting_structure": "a calculated one from the Materials Project"}, "values": {"host_band_gap_eV": 5.57, "stable_charges": [1, 0, -1], "transition_levels": [{"charges": "+1/0", "above_valence_band_eV": 2.9, "below_conduction_band_eV": 2.66}, {"charges": "0/-1", "above_valence_band_eV": 4.15, "below_conduction_band_eV": 1.41}], "formation_energy_with_fermi_level_at_valence_band_top_eV": {"+1": -0.02, "0": 2.88, "-1": 7.03}, "formation_energy_with_fermi_level_in_mid_gap_eV": 2.76, "growth_for_these_energies": {"chemical_potentials_from_elements_at_0_K_eV": {"N": 0.0}, "in_equilibrium_with": ["the phases into which the crystal would decompose, in its place", "elemental C", "solid Si₃N₄ from the Materials Project"]}, "unpaired_electrons": {"+1": 0, "0": 1, "-1": 0}, "capture_of_a_carrier": {"charge_before": 0, "captures": "hole", "zero_phonon_line_eV": 2.9, "relaxation_energy_eV": 1.41, "mean_phonon_energy_meV": 128, "huang_rhys_factor": 11.0, "classical_barrier_to_nonradiative_capture_eV": 0.39, "emission_peak_if_radiative_eV": 1.49, "emission_width_at_300_K_eV": 1.01}}, "ground_state": {"method": "r²SCAN", "program": "our DFT code", "energy_above_hull_meV_per_atom": 222, "magnetic_order": "none"}, "notes_on_the_results": {"notes": ["The perfect crystal gains by a distortion that a defect or a carrier set off in another calculation, so it is probably unstable at 0 K, and these numbers are for the undistorted form.", "From another starting structure this defect rearranged the whole cell, so a lower form exists, its energies are upper limits, and its levels may be wrong.", "Aligned by the mean electrostatic potential, HSE06's valence-band top lies 0.55 eV below r²SCAN's, and its conduction-band bottom 0.19 eV above r²SCAN's, whose gap is 4.82 eV with the supercell's settings. Unless it is said below, a deep level stays put while those edges move, so its depth changes by that edge's shift.", "With r²SCAN, VASP also relaxed the states that are stable or nearly so in a larger supercell, of 126 atoms whose images lie 14.9 Å apart, and corrected them likewise. That changed their energies by −0.24 eV at +1, −0.37 eV at 0 and −0.13 eV at −1. The results include those changes, while the structures, the relaxation that follows a capture and any other state's energy are the first cell's. Counting from the valence-band top, the first cell alone gave (+1/0) at 3.03 eV; (0/−1) at 3.91 eV. A still larger cell might move (+1/0), (0/−1) and the formation energy by up to as much again, either way.", "At a charge of +1, its nearest C (at first 1.20 Å away) moves about 0.55 Å inwards. At a charge of 0, with one unpaired electron and 75% of the atoms' spin on one C and one N, its nearest C (at first 1.20 Å away) moves about 0.45 Å inwards. At a charge of −1, one C atom nearby moves 1.5 Å away from the site, and then has 1 N at 1.18 Å.", "By these energies the crystal can't form from N₂ at 1000 K and 1 bar (−1.03 eV for N), so, of the growths that its competing phases allow, the one that needs the least of that gas is taken, whether or not it is the best. These energies put the crystal 216 meV per atom above its competing phases of other formulas, so it is taken as level with them, which narrows the chemical potentials' range or fixes them.", "At a charge of 0 the defect can capture a hole from the valence-band top, which frees 2.90 eV. The atoms then move, by 1.9 amu^½ Å in mass-weighted distance, and give 1.41 eV to phonons, so the emission peaks at 1.49 eV. Of that relaxation, 0.34 eV is the correction for the cell's size, mostly for the ions' polarisation beyond it. The motion and its forces are only those within the cell. By the forces that set off that motion, the phonons' mean energy is 128 meV, and so the Huang–Rhys factor is 11. That makes the band 1.00 eV wide at half its height in the cold, and 1.01 eV at 300 K. The two states' parabolas cross 0.39 eV up, which is the classical barrier to capture without light. Any error in HSE06's gap passes into these energies. Stiff modes rule the phonons' mean energy, so the Huang–Rhys factor is a lower bound. The hole is taken from its band's edge, though by this method it first traps itself in this crystal, by perhaps 0.19 eV, which would lower the zero-phonon line by as much. In our tests in GaN, this method's emission peaks were 0.15 to 0.9 eV too low.", "With the Fermi level less than 0.02 eV above the valence-band top its energy is below zero, so it would form until it had pushed the Fermi level back. No growth is in equilibrium with so unstable a crystal. Its own atoms' chemical potentials are on average 0.22 eV higher than those that are used, and one element's may be several times that, which would shift the formation energies, but not the levels.", "By this method, the last electron at a charge of −1 is bound hardly more deeply, if at all, than one that traps itself in the perfect crystal, which gains 1.39 eV with its self-interaction avoided. So it may belong or pass to the host, and that charge may not be stable. Only the nearest neighbours are listed, so longer bonds may be left out. HSE06 often makes so wide a gap too narrow, by a few tenths of an eV or, in the widest, by over 2 eV, so levels may lie further from one edge or both than is given, and one just inside the true gap may be missed. The edges' error also passes into the formation energies of charged states, and of those with a shallow or localised carrier.", "The remark that a lower form exists rests on a run at a charge of −3, beyond the charges that were calculated here. So a further charge may be stable, but that doesn't show a lower form at any of these."]}, "run_times": {"this_property": ["Our DFT code, r²SCAN single point (14 atoms, 32 k-points): 8 s on 4 vCPUs (Intel Xeon Platinum 8375C).", "Our DFT code, HSE06 single point with band energies (14 atoms, 3×3×3 k-mesh, bands at 5 k-points): 19 s on 16 vCPUs (AMD EPYC).", "Our DFT code, r²SCAN single point with band energies (14 atoms, 54 k-points, bands at 4 k-points): 4 s on 4 vCPUs (Intel Xeon 6975P-C).", "Our DFT code, r²SCAN DFPT Γ-point phonons, permittivity and Born charges with their ground state (14 atoms, 32 k-points, further k-points of its own for the field's response): 32 s on 4 vCPUs (Intel Xeon 6975P-C).", "pydefect, finite-size charge corrections, 12 runs: 2 to 3 s each on 4 vCPUs, summing to 25 s.", "Its runs, timed or not, include those on the perfect crystal, and any on an element, but not those behind its hull of competing phases."]}}